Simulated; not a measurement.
{"formula": "Cs2BaZnF6", "space_group": "Fm-3m", "property": "band gap", "method": {"name": "HSE06, without phonons or spin–orbit coupling, but for the values that name the coupling", "program": "dft"}, "notes": ["HSE06's band edges were sought on its k-mesh, at points where the ground state's bands lie at or near their edges, and where its own levels pointed to a narrower gap. So a place that symmetry doesn't fix is usually taken from those bands, and is only rough.", "Coordinates of k are in the reciprocal axes of the conventional cell."], "structure": {"cell": {"a": 9.175}, "sites": [["Cs", "8c", 0.25, 0.25, 0.25], ["Ba", "4a", 0, 0, 0], ["Zn", "4b", 0.5, 0.5, 0.5], ["F", "24e", 0.2768, 0, 0]], "relaxed_in": "r²SCAN", "starting_structure": "a calculated one from the Alexandria database"}, "values": {"band_gap_eV": 7.47, "gap_type": "indirect", "valence_top_at": "L", "conduction_bottom_at": "Γ", "least_direct_gap_eV": 8.11, "least_direct_gap_at": "near k = (0.1, 0, 0)", "band_gap_with_spin_orbit_eV": 7.43}, "ground_state": {"method": "r²SCAN", "program": "dft", "energy_above_hull_meV_per_atom": 38, "band_gap_eV": 6.01, "magnetic_order": "none"}, "notes_on_the_results": {"notes": ["The gap with spin–orbit coupling is HSE06's, less the 0.04 eV that the coupling takes from the gap in r²SCAN on this structure."], "on_the_method": {"known_error": "In our tests on 19 halides to which it gave over 6 eV, HSE06 was 2 eV narrower than the measured gap on average."}}, "run_times": {"this_property": ["HSE06 single point with band energies (10 atoms, 3×3×3 k-mesh, bands at 5 k-points): 15 s on 16 vCPUs (Intel Xeon).", "r²SCAN+SOC single point with band energies (10 atoms, 4×4×4 k-mesh, with a search for the band edges over many further k-points): 7 s on 16 vCPUs (Intel Xeon).", "Together these used 5.9 vCPU-minutes.", "Of these, the runs added for a study of the band edges with spin–orbit coupling (methods run: r²SCAN+SOC) used 1.9 vCPU-minutes.", "A calculation may also rest on runs that weren't added for it."]}}